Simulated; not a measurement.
{"formula": "Ba13Sn8Si6As22", "space_group": "I-42m", "property": "point defect", "of": {"defect": "P on Si's site", "site": ["Si", "4d", 0, 0.5, 0.25]}, "method": {"name": "r²SCAN+rVV10 supercell at one k-point, searched from several starting structures in PBEsol, corrected for its size, and set against HSE06's band edges", "program": "VASP 6.6.1, with our DFT code for the band edges and the permittivity, and pydefect 0.10.1 for the correction"}, "caution": "Some of these results are doubtful; see the notes after them.", "structure": {"cell": {"a": 14.488, "c": 13.624}, "sites": [["Ba", "2a", 0, 0, 0], ["Ba", "8i", 0.1675, 0.1675, 0.326], ["Ba", "16j", 0.1255, 0.367, 0.5844], ["Sn", "16j", 0.0497, 0.2279, 0.8334], ["Si", "4d", 0, 0.5, 0.25], ["Si", "8i", 0.0846, 0.0846, 0.5994], ["As", "4e", 0, 0, 0.2844], ["As", "8g", 0.1868, 0, 0.5], ["As", "8i", 0.1695, 0.1695, 0.9738], ["As", "8i", 0.1791, 0.1791, 0.6981], ["As", "16j", 0.0922, 0.3982, 0.3444]], "relaxed_in": "r²SCAN+rVV10", "starting_structure": "a measured one from the Crystallography Open Database"}, "values": {"host_band_gap_eV": 1.18, "stable_charges": [1, -1], "further_charges_may_be_stable": true, "transition_levels": [{"charges": "+1/-1", "above_valence_band_eV": 1.06, "below_conduction_band_eV": 0.11}], "formation_energy_with_fermi_level_at_valence_band_top_eV": {"+1": 0.2, "-1": 2.33}, "formation_energy_with_fermi_level_in_mid_gap_eV": 0.79, "growth_for_these_energies": {"favours_the_defect": "most", "chemical_potentials_from_elements_at_0_K_eV": {"P": -0.24, "Si": -0.29}, "in_equilibrium_with": ["solid Ba₃Sn₂As₄ from the Materials Project", "solid BaSn₂As₂ (structure by analogy)", "solid Ba₂SiAs₄ from our own calculations", "solid BaSiP₂ from Alexandria"]}}, "ground_state": {"method": "r²SCAN+rVV10", "program": "our DFT code", "energy_above_hull_meV_per_atom": 0, "magnetic_order": "none"}, "notes_on_the_results": {"notes": ["Charges from +1 to −1 were calculated, in a supercell of 49 atoms whose images lie 12.3 Å apart. There, at one mean-value k-point, away from Γ, VASP relaxed 13 defect structures with PBEsol, and then, with r²SCAN+rVV10, the best at each charge that the defect held. A relaxation stops, often at its first step in the second functional, once it is predicted to gain under 4 meV more in the first or 8 meV in the second, and that gain is counted. One that runs out of steps may have up to 50 meV left. The size correction (after Kumagai and Oba) uses a static permittivity taken as 20 to 23 by axis. In our DFT code's perturbation theory with r²SCAN a polar vibration is too near zero in frequency to fix the permittivity, and that vibration is taken as real and very soft. Of two sites it is on the one that is lowest at a charge of +1, by 0.01 eV in PBEsol. Its other charges were started only there, and on another site its levels may differ.", "Aligned by the mean electrostatic potential, HSE06's valence-band top lies 0.15 eV below r²SCAN+rVV10's, and its conduction-band bottom 0.12 eV above r²SCAN+rVV10's, whose gap is 0.90 eV with the supercell's settings. These values leave out spin–orbit coupling, which narrows the ground state's gap by 0.02 eV. Unless it is said below, a deep level stays put while those edges move, so its depth changes by that edge's shift.", "The level (+1/−1) takes more than one electron at once, but there the charge 0 lies 0.09 eV higher by a hydrogen-like estimate, so near that a negative U isn't shown.", "At a charge of +1, it has 4 As at 2.33 Å, where Si had 4 As at 2.37 Å. At a charge of −1, it has 3 As at 2.32 Å, where Si had 4 As at 2.37 Å (of which 1 As is now 3.17 Å away), and lies 0.4 Å off the site.", "The level (+1/−1) lies so near the conduction-band bottom that the charge −1 may not be stable. Only the nearest neighbours are listed, so longer bonds may be left out.", "The remaining notes are on the crystal's structure and ground state.", "At its size, the gap in r²SCAN+rVV10 is typically 20 to 40% too narrow, by our tests, and can be under half the real one."], "on_the_method": {"known_error": "Twenty donors' levels were 0.15 eV from measured ones on average, but the seven deeper than 0.1 eV were 0.4 off and the worst 1.4; formation energies were 0.5 eV off for Schottky and Frenkel pairs, nearly all in halides, and a like calculation of neutral oxygen vacancies was 0.8 eV off."}}, "run_times": {"this_property": ["Our DFT code, r²SCAN single point (49 atoms, 2×2×2 k-mesh): 42 s on 4 vCPUs (AMD EPYC).", "Our DFT code, r²SCAN single point (49 atoms, 3×3×3 k-mesh): 23 s on 16 vCPUs (AMD EPYC).", "Our DFT code, r²SCAN single point with band energies, 4 runs (49 atoms): from 41 s (3×3×3 k-mesh, bands at 4 k-points) to 87 s (2×2×2 k-mesh, bands at 30 k-points) on 16 vCPUs, summing to 4.3 min.", "Our DFT code, HSE06 single point with band energies (49 atoms, 4 k-points, bands at 1 k-point): 15 min on 32 vCPUs (Intel Xeon).", "Our DFT code, r²SCAN DFPT Γ-point phonons, permittivity and Born charges with their ground state (49 atoms, 3×3×3 k-mesh, further k-points of its own for the field's response): 40 min on 16 vCPUs (Intel Xeon).", "Our DFT code, r²SCAN DFPT Γ-point phonons with their ground state (49 atoms, 4×4×4 k-mesh): 44 min on 16 vCPUs (Intel Xeon).", "pydefect, finite-size charge corrections, 12 runs: 2 s each on 4 vCPUs (AMD EPYC), summing to 24 s.", "Its runs, timed or not, include those on the perfect crystal, and any on an element, but not those behind its hull of competing phases."]}}